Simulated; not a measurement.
{"formula": "MgMn2F6", "space_group": "P4_2/mnm", "property": "band gap and magnetic moments under pressure", "method": {"name": "r²SCAN+U (U = 1.7 eV on Mn), from cells of slightly less and more volume with the shape and atoms relaxed, at 0 K", "program": "dft", "known_error": "In our tests of r²SCAN on nine mostly stiff crystals without moments, the gap's dE/d ln V was on average 1.0 eV from the measured one and its dE/dP 7 meV per GPa, though a soft crystal's error per GPa can be many times that, and those tests say nothing of a magnet's slopes."}, "notes": ["The remaining notes are on the crystal's structure and ground state.", "In our tests on five chlorides and bromides, the gap in r²SCAN with a U was up to 1.5 eV too narrow. We have tested no fluoride, whose gap may be several eV too narrow.", "r²SCAN+U can choose the wrong magnetic order, or give one to a crystal that really has none."], "caution": "Some of these results are doubtful; see the notes after them.", "values": {"gap_slope_with_pressure_meV_per_GPa": -12.4, "gap_slope_with_log_volume_eV": 1.21, "least_direct_gap_slope_with_log_volume_eV": -0.59, "log_moment_slope_with_log_volume": 0.04, "hydrostatic_bulk_modulus_GPa": 97.5}, "structure": {"cell": {"a": 4.803, "c": 9.665}, "sites": [["Mg", "2a", 0, 0, 0], ["Mn", "4e", 0, 0, 0.3338], ["F", "4f", 0.2934, 0.2934, 0], ["F", "8j", 0.3091, 0.3091, 0.3423]], "relaxed_in": "r²SCAN+U (U = 1.7 eV on Mn)", "starting_structure": "a guess, made by putting other elements into another crystal's structure, and relaxing or resizing it with learned potentials"}, "ground_state": {"method": "r²SCAN+U", "program": "dft", "energy_above_hull_meV_per_atom": 6, "band_gap_eV": 4.06, "magnetic_order": "antiferromagnetic"}, "notes_on_the_results": {"notes": ["With 2% less and more volume (steps of 0.02 in ln V), and the shape and atoms relaxed, in the same magnetic order, the pressure changes by +2.04 and −1.86 GPa, which is a bulk modulus of 97.5 GPa. Each 1% of volume changes a by 0.39% and c by 0.22%.", "The r²SCAN+U gap changes by −24 meV when squeezed and by +24 meV when stretched, so dE/d ln V is 1.21 eV and dE/dP is −12.4 meV per GPa.", "The least direct gap changes by +11 meV when squeezed and by −13 meV when stretched, so its dE/d ln V is −0.59 eV and its dE/dP is 6.1 meV per GPa.", "The integral of the spin density's size, which is 1.09 μB per atom, changes by −0.08% when squeezed and by +0.08% when stretched, so d ln m/d ln V is 0.04.", "A slope of under 1 eV in the volume is within the method's error, so even its sign is unsure."]}, "run_times": {"this_property": ["r²SCAN+U relaxation in a fixed cell, 5 runs (18 atoms, 192 k-points, spin-polarised): from 16 s (1 step) to 27 s (4 steps) on 16 vCPUs (AMD EPYC), summing to 1.9 min.", "r²SCAN+U single point with band energies, 3 runs (18 atoms, 192 k-points, spin-polarised): from 12 s (bands at 29 k-points) to 15 s (bands at 41 k-points) on 16 vCPUs (AMD EPYC), summing to 40 s.", "Together these used 41 vCPU-minutes."]}}